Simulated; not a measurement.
{"formula": "Ta2PdS6", "space_group": "C2/m", "property": "point defect", "of": {"defect": "Pd on Ta's site"}, "method": {"name": "r²SCAN+rVV10 supercell at one k-point, searched from several starting structures in PBEsol, corrected for its size, and set against HSE06's band edges", "program": "VASP 6.6.1, with our DFT code for the band edges and the permittivity, and pydefect 0.10.1 for the correction", "known_error": "This sort of defect wasn't checked systematically, but donors' levels deeper than 0.1 eV were 0.4 eV from measured ones on average, and anion vacancies' 0.6 eV; formation energies were 0.5 eV off for Schottky and Frenkel pairs, nearly all in halides, and a like calculation of neutral oxygen vacancies was 0.8 eV off; those tests had no host whose gap r²SCAN closes."}, "notes": ["Charges from +1 to −3 were calculated, in a supercell of 54 atoms whose images lie 9.8 Å apart. There, at one mean-value k-point, away from Γ, VASP relaxed 15 defect structures with PBEsol, and then, with r²SCAN+rVV10, the best at each charge that the defect held. A relaxation stops, often at its first step in the second functional, once it is predicted to gain under 4 meV more in the first or 8 meV in the second, and that gain is counted. One that runs out of steps may have up to 50 meV left. The size correction (after Kumagai and Oba) uses a static permittivity of 6 to 62 by axis, from our DFT code's perturbation theory with r²SCAN. That functional gives this crystal next to no gap, so the permittivity is a rough one, from a coarse k-mesh that avoids the points of high symmetry, and with the response to a field in HSE06.", "Where Pd has a partly filled d or f shell, its levels are less sure, since r²SCAN misplaces such a shell.", "Only the nearest neighbours are listed, so longer bonds may be left out.", "The values leave out spin–orbit coupling."], "caution": "Some of these results are doubtful; see the notes after them.", "structure": {"cell": {"a": 11.893, "b": 3.278, "c": 9.992, "beta": 115.71}, "sites": [["Pd", "2a", 0, 0, 0], ["Ta", "4i", 0.3151, 0, 0.7059], ["S", "4i", 0.0128, 0, 0.241], ["S", "4i", 0.2172, 0, 0.1277], ["S", "4i", 0.3397, 0, 0.4592]], "relaxed_in": "r²SCAN+rVV10", "starting_structure": "a measured one from the Crystallography Open Database"}, "values": {"host_band_gap_eV": 0.3, "stable_charges": [0, -1], "transition_levels": [{"charges": "0/-1", "above_valence_band_eV": 0.14, "below_conduction_band_eV": 0.16}], "formation_energy_with_fermi_level_at_valence_band_top_eV": {"+1": 2.38, "0": 1.86, "-1": 2.01, "-2": 3.0}, "formation_energy_with_fermi_level_in_mid_gap_eV": 1.85, "growth_for_these_energies": {"favours_the_defect": "most", "chemical_potentials_from_elements_at_0_K_eV": {"Pd": -0.9, "Ta": -3.78}, "in_equilibrium_with": ["solid PdS₂ from the Materials Project"]}, "opposite_growth": {"chemical_potentials_from_elements_at_0_K_eV": {"Pd": -0.34, "Ta": -2.37}, "in_equilibrium_with": ["solid TaS₂ from the Materials Project"], "adds_to_formation_energy_eV": 0.85}, "unpaired_electrons": {"0": 1, "-1": 0}}, "ground_state": {"method": "r²SCAN+rVV10", "program": "our DFT code", "energy_above_hull_meV_per_atom": 0, "magnetic_order": "none"}, "notes_on_the_results": {"notes": ["Aligned by the mean electrostatic potential, HSE06's valence-band top lies 0.30 eV below r²SCAN+rVV10's, and its conduction-band bottom 0.09 eV above r²SCAN+rVV10's, whose bands overlap by 0.08 eV with the supercell's settings. Since its bands meet or nearly do, r²SCAN+rVV10's edges needn't be the same states as HSE06's, so whatever rests on them is rough. Unless it is said below, a deep level stays put while those edges move, so its depth changes by that edge's shift.", "At a charge of −1, it has 6 S at 2.34 to 2.48 Å, where Ta had 7 S at 2.48 to 2.60 Å (of which 1 S is now 3.40 Å away), and lies 0.5 Å off the site. At a charge of 0, with one unpaired electron and 55% of the atoms' spin on one S, it has 6 S at 2.33 to 2.51 Å, where Ta had 7 S at 2.48 to 2.60 Å (of which 1 S is now 3.35 Å away), and lies 0.5 Å off the site.", "At a charge of +1 it or the atoms near it can rearrange, but the best such structure that was found misses being stable by 0.52 eV where it comes nearest: it has 7 S at 2.38 to 2.62 Å, where Ta had 7 S at 2.48 to 2.60 Å, and lies 0.3 Å off the site.", "With the Fermi level at the valence-band top, the formation energy is 3.72 eV at a charge of −3. By these runs that charge is never stable, and in a larger cell the defect may not keep it.", "The remaining notes are on the crystal's structure and ground state.", "The ground state's bands, in r²SCAN+rVV10, touch or overlap only slightly, and that functional can close a real gap."]}, "run_times": {"this_property": ["Our DFT code, r²SCAN single point (9 atoms, 54 k-points): 6 s on 4 vCPUs (AMD EPYC).", "Our DFT code, r²SCAN single point (9 atoms, 525 k-points): 9 s on 16 vCPUs (AMD EPYC).", "Our DFT code, r²SCAN single point with band energies, 3 runs (9 atoms, 288 k-points): from 7 s (bands at 63 k-points) to 29 s (bands at 1,215 k-points) on 16 vCPUs, summing to 50 s.", "Our DFT code, r²SCAN single point with band energies (9 atoms, 288 k-points, bands at 25 k-points): 15 s on 4 vCPUs (AMD EPYC).", "Our DFT code, HSE06 single point with band energies, 3 runs (9 atoms, 108 k-points): from 2.1 min (bands at 6 k-points) to 2.4 min (bands at 11 k-points) on 16 vCPUs (AMD EPYC), summing to 6.8 min.", "Our DFT code, HSE06 single point (9 atoms, 108 k-points): 93 s on 16 vCPUs (AMD EPYC).", "Our DFT code, r²SCAN single point with band energies (9 atoms, 108 k-points, bands at 4 k-points): 9 s on 4 vCPUs (AMD EPYC).", "Our DFT code, r²SCAN DFPT permittivity and Born charges with their ground state, stopped by an error (9 atoms, 54 k-points): 68 s on 16 vCPUs (AMD EPYC).", "Our DFT code, HSE06 DFPT permittivity and Born charges with their ground state (9 atoms, 54 k-points): 29 min on 16 vCPUs (AMD EPYC).", "Our DFT code, r²SCAN DFPT Γ-point phonons with their ground state (9 atoms, 54 k-points): 3.5 min on 16 vCPUs (AMD EPYC).", "pydefect, finite-size charge corrections, 20 runs: 2 to 4 s each on 4 vCPUs, summing to 53 s.", "Its runs, timed or not, include those on the perfect crystal, and any on an element, but not those behind its hull of competing phases."]}}